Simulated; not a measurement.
{"formula": "C5H8N2S", "space_group": "Cmcm", "property": "band gap", "method": {"name": "HSE06, without phonons or spin–orbit coupling, but for the values that name the coupling", "program": "dft", "known_error": "In our tests on crystals of molecules or rare-gas atoms, HSE06's gap was 2 to 4.6 eV narrower than our G₀W₀'s and 3.8 narrower than one measured band gap, though 0.3 above one edge of absorption."}, "notes": ["Coordinates of k are in the reciprocal axes of the conventional cell."], "values": {"band_gap_eV": 4.13, "gap_type": "direct", "valence_top_at": "zone-boundary point k = (0, 1, 0)", "conduction_bottom_at": "zone-boundary point k = (0, 1, 0)", "least_direct_gap_eV": 4.13, "band_gap_with_spin_orbit_eV": 4.13}, "structure": {"cell": {"a": 8.393, "b": 10.968, "c": 6.549}, "sites": [["C", "4c", 0, 0.1231, 0.25], ["C", "8g", 0.0807, 0.9277, 0.25], ["C", "8g", 0.2074, 0.5891, 0.25], ["H", "8g", 0.1323, 0.5083, 0.25], ["H", "8g", 0.1665, 0.8546, 0.25], ["H", "16h", 0.1825, 0.3564, 0.6138], ["N", "8g", 0.1289, 0.0481, 0.25], ["S", "4c", 0, 0.2767, 0.25]], "relaxed_in": "r²SCAN+rVV10", "starting_structure": "a measured one from the Crystallography Open Database"}, "ground_state": {"method": "r²SCAN+rVV10", "program": "dft", "energy_above_hull_meV_per_atom": 170, "band_gap_eV": 3.37, "magnetic_order": "none"}, "notes_on_the_results": {"notes": ["Spin–orbit coupling doesn't change the gap in r²SCAN on this structure, and so is taken not to change HSE06's.", "The remaining notes are on the crystal's structure and ground state.", "Its volume ends 7% smaller than in the measured structure from which it began. The calculation leaves out thermal and zero-point expansion."]}, "run_times": {"this_property": ["HSE06 single point with band energies (32 atoms, 3×3×3 k-mesh, bands at 5 k-points): 15 s on 16 vCPUs (AMD EPYC).", "r²SCAN single point (32 atoms, 36 k-points): 6 s on 4 vCPUs (AMD EPYC).", "r²SCAN single point (32 atoms, 144 k-points): 7 s on 16 vCPUs (AMD EPYC).", "r²SCAN single point with band energies (32 atoms, 36 k-points, bands at 55 k-points): 9 s on 16 vCPUs (AMD EPYC).", "r²SCAN single point with band energies (32 atoms, 36 k-points, bands at 4 k-points): 11 s on 4 vCPUs (AMD EPYC).", "r²SCAN+SOC single point with band energies (32 atoms, 36 k-points, with a search for the band edges over many further k-points): 8 s on 16 vCPUs (AMD EPYC).", "Together these used 12 vCPU-minutes.", "Of these, the runs added for a study of the band edges with spin–orbit coupling (methods run: r²SCAN, r²SCAN+SOC) used 7.5 vCPU-minutes.", "A calculation may also rest on runs that weren't added for it."]}}